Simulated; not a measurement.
{"formula": "Pr2SiO4(CN2)", "space_group": "P-1", "property": "lattice thermal conductivity", "of": {"temperature_K": 600}, "method": {"name": "the phonons' Boltzmann equation with three-phonon, four-phonon and isotope scattering, and wave-like tunnelling between branches, on forces from r²SCAN", "program": "Our DFT code, phono3py 4.13 and FourPhonon 1.3, with our own scripts for the force constants", "known_error": "In our tests near 300 K, some in PBEsol, crystals that were too anharmonic for this method or had imaginary modes came out at 0.3 to 4 times the measured value."}, "notes": ["The crystal is taken as perfectly ordered, and any mixing of its elements on one kind of site, as in a solid solution, would usually lower the conductivity, and greatly if their masses differ widely.", "An element's sites are numbered in the order in which the structure lists them.", "Wavevectors q are in the reciprocal axes of the conventional cell.", "Our tests of these vibrations against measurement had no crystal with a partly filled 4f shell in the core.", "The remaining notes are on the crystal's structure and ground state.", "Pr is calculated as trivalent, with its 4f electrons held in the core, so their moment and levels are left out. Its PAW file is pslibrary's, regenerated with an added f projector that was set by agreement with VASP.", "Pr's filled 4f level can really lie above the anions' bands, and narrow the gap greatly.", "The gap in r²SCAN is usually too narrow, unless a real 4f level lies inside it."], "caution": "Some of these results are doubtful; see the notes after them.", "structure": {"cell": {"a": 6.485, "b": 6.746, "c": 6.784, "alpha": 86.23, "beta": 72.9, "gamma": 74.18}, "sites": [["Pr", "2i", 0.0455, 0.1786, 0.2149], ["Pr", "2i", 0.4362, 0.2637, 0.6696], ["Si", "2i", 0.457, 0.7988, 0.8126], ["C", "2i", 0.0637, 0.6786, 0.3052], ["O", "2i", 0.2252, 0.9836, 0.8852], ["O", "2i", 0.3632, 0.1111, 0.372], ["O", "2i", 0.3866, 0.6333, 0.697], ["O", "2i", 0.4116, 0.2728, 0.0182], ["N", "2i", 0.0217, 0.4334, 0.76], ["N", "2i", 0.1407, 0.7979, 0.3735]], "relaxed_in": "r²SCAN", "starting_structure": "a calculated one from the Materials Project"}, "values": {"conductivity_W_per_m_K": null}, "ground_state": {"method": "r²SCAN", "program": "our DFT code", "energy_above_hull_meV_per_atom": 0, "magnetic_order_without_4f_moments": "none"}, "notes_on_the_results": {"notes": ["The conductivity isn't settled, since at 600 K the calculated widths of its phonons are on average 9.2% of their frequencies, and we trust this perturbation theory only up to 8%. Without four-phonon scattering, whose calculated rates are unsure once they are so high, the mean width would be 5.3%. The fitted force constants give no imaginary phonon.", "The solution itself came to 1.46 W/(m K), as a mean over directions. That and the figures below may be far off, and count as no values. In our tests, crystals that were too anharmonic mostly came out at 0.4 to 0.9 times their measured conductivities, but CuI at 4 times. The force constants were fitted to the forces in 142 randomly displaced supercells, with Born charges found by perturbation theory in our DFT code with r²SCAN.", "By direction, the solution came to 1.64 W/(m K) along a, 1.65 along b and 1.34 along c, and its principal values are 0.98, 1.38 and 2.01. The lowest lies 34° from the normal to a and b.", "The heat capacity is 2.64 MJ/(m³ K). In displacements as large as classical thermal motion's, the cubic forces are 21% of the harmonic ones. The strongest bonds set that figure, which says little of a loosely held atom. Over all the modes, most of which carry little heat, the phonons' widths are on average 9.2% of their frequencies, and would be 5.3% without four-phonon scattering. Four-phonon collisions make 37% of the scattering of those that carry the heat.", "Half of the heat is carried by phonons below 58 cm⁻¹, and nine tenths below 336, in a spectrum that reaches 2124 and whose widest gap runs from 1324 to 2037. Half is carried by free paths of over 5.6 nm, in modes that hold 0.73% of the heat capacity. Half is carried by phonons that are faster than 2.7 km/s, and half by those that live longer than 1.9 ps. These medians follow whichever modes still carry the heat, so more scattering can raise them. Those figures are of the mean over directions. In the worst one, half of the heat is carried by modes that hold 0.97% of the heat capacity, and the carriers' velocities have a median component that way of 1.5 km/s, and their lifetimes a median of 1.1 ps. In the best, those are 0.37%, 2.0 km/s and 2.0 ps.", "By frequency, in steps of 100 cm⁻¹ from zero, the shares of the heat are 71, 13, 4, 3, 2 and 3%, with 3% above 600. By branch, counted from the lowest at each wavevector, the first 6 carry 21, 31, 14, 4, 2 and 1%, and the other 54 together 27%.", "These are the 8 modes with the largest shares of the heat on this mesh of 343 wavevectors, each with its number of equivalent wavevectors, its frequency, speed and lifetime, and their joint share: branch 2 at q = (0, 1/7, 0), ×2, 24 cm⁻¹, 3.1 km/s, 20 ps, 3.6%; branch 3 at q = (0, 1/7, 0), ×2, 47 cm⁻¹, 6.3 km/s, 3.3 ps, 2.4%; branch 2 at q = (0, 0, 1/7), ×2, 21 cm⁻¹, 2.9 km/s, 15 ps, 2.4%; branch 1 at q = (1/7, 0, 1/7), ×2, 26 cm⁻¹, 3.0 km/s, 14 ps, 2.3%; branch 2 at q = (1/7, 0, 0), ×2, 26 cm⁻¹, 3.3 km/s, 9.7 ps, 2.0%; branch 1 at q = (1/7, 0, 0), ×2, 20 cm⁻¹, 2.6 km/s, 15 ps, 2.0%; branch 3 at q = (1/7, 0, 0), ×2, 50 cm⁻¹, 6.1 km/s, 2.6 ps, 1.9%; branch 1 at q = (0, 1/7, 0), ×2, 15 cm⁻¹, 2.5 km/s, 16 ps, 1.8%. The modes nearest Γ also stand for the longer waves that the mesh misses, so their shares, and those of the lowest frequencies, depend on the mesh. The four-phonon rates are sampled at random, so the lifetime and share of a mode that is scattered mostly that way can be far off.", "It would be 46% higher without four-phonon scattering, the same with one isotope of each element, and the same by relaxation times, which treat every collision as resisting the flow. Tunnelling between modes gives 42% of it, or 0.61 W/(m K), which is left out of the shares of the heat above. Our own correction for the longest sound waves, which phono3py's mesh samples poorly, gives 9% of the conductivity. In grains of 100 nm, whose walls scatter every phonon, it is 1.36 W/(m K), or 93% as much. That includes 0.61 W/(m K) of tunnelling, which was calculated again with the walls' scattering added to the modes' widths. Of the heat in those grains, tunnelling aside, half is carried below 65 cm⁻¹ and nine tenths below 368, and the lowest three branches carry 62%. With tunnelling, the conductivity within such a grain is 1.54 W/(m K) along a, 1.54 along b and 1.26 along c. Tunnelling isn't calculated again for the mean values without four-phonon scattering and with one isotope of each element, but is held at 0.61 W/(m K).", "By the fitted force constants, the lowest optical mode at Γ is 63 cm⁻¹, with 80% of its kinetic energy on Pr (58% on Pr1 and 22% on Pr2); and the lowest mode of the waves that double the cell, at q = (0, 0, 1/2), is 24 cm⁻¹, with 71% of its kinetic energy on Pr (52% on Pr1 and 19% on Pr2) and 14% on N (11% on N1). Under 40 cm⁻¹ the fit can be off by tens of cm⁻¹, and can hide a weak instability. A mode can be low because its atoms are heavy, so these shares needn't show which atom is held most loosely.", "At 600 K its phonons are strongly damped. Heat then also shifts their frequencies, which is left out, and can change the value by a third or more. The 4f levels of Pr, which scatter phonons and hold heat in a real crystal, are left out.", "A separate calculation of its harmonic spectrum, by frozen waves, found no imaginary mode at its own wavevectors."]}, "run_times": {"this_property": ["Drawing of randomly displaced supercells: 3 s on 4 vCPUs (AMD EPYC).", "Our DFT code, r²SCAN single point, 120 runs: from 7 s (100 atoms, 2 k-points) to 27 s (100 atoms, 2×2×2 k-mesh) on 16 vCPUs, summing to 26 min.", "Our DFT code, r²SCAN single point, 26 runs: from 17 s to 26 s (both of those: 60 atoms, 4 k-points) on 4 vCPUs (AMD EPYC), summing to 9.7 min.", "Our DFT code, r²SCAN DFPT permittivity and Born charges with their ground state (20 atoms, 36 k-points, 4×4×4 k-mesh for the field's response in a reduced basis): 1.8 min on 16 vCPUs (AMD EPYC).", "phono3py and FourPhonon, phonon Boltzmann transport with three-phonon scattering and randomly sampled four-phonon processes, after a fit of force constants to given forces (20 atoms, 343 three-phonon q-points): 13 min on 16 vCPUs (Intel Xeon).", "Together these used 12 vCPU-hours."]}}